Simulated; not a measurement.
{"formula": "C16H8BrClF3NO", "space_group": "P-1", "property": "refractive index and optical absorption", "method": {"name": "r²SCAN+rVV10 by independent particles, moved to HSE06's gap, without excitons, local fields, phonons or spin–orbit coupling", "program": "dft", "known_error": "In our tests on three crystals of molecules or rare-gas atoms the refractive index was 6 to 9% too high, partly because their relaxed cells are denser than the measured ones."}, "notes": ["Local fields, which are strong in a molecule or a molecular ion, would lower the index most along its bonds, and can halve the birefringence, though they hardly changed a carbonate's.", "The onsets rest on HSE06's gap, which is too narrow in such crystals, and leave out excitons, which lower a real edge and so take back much of that error, or reverse it. In our two tests, that gap lay 0.3 and 0.4 eV above the measured edge of absorption.", "Coordinates of k are in the reciprocal axes of the conventional cell.", "The remaining notes are on the crystal's structure and ground state.", "In a crystal of molecules, the gap in r²SCAN+rVV10 was typically 35 to 45% narrower than by G₀W₀ in our tests."], "structure": {"cell": {"a": 7.334, "b": 8.713, "c": 11.655, "alpha": 80.77, "beta": 82.05, "gamma": 72.93}, "sites": [["C", "2i", 0.0326, 0.119, 0.2229], ["C", "2i", 0.0685, 0.7252, 0.8336], ["C", "2i", 0.0787, 0.9838, 0.1627], ["C", "2i", 0.0819, 0.1005, 0.337], ["C", "2i", 0.1633, 0.8313, 0.2172], ["C", "2i", 0.1685, 0.9477, 0.3913], ["C", "2i", 0.2021, 0.465, 0.8502], ["C", "2i", 0.205, 0.8133, 0.3324], ["C", "2i", 0.208, 0.5279, 0.9499], ["C", "2i", 0.2615, 0.3079, 0.8102], ["C", "2i", 0.2666, 0.2956, 0.6912], ["C", "2i", 0.2777, 0.647, 0.3952], ["C", "2i", 0.314, 0.1656, 0.8882], ["C", "2i", 0.3269, 0.146, 0.6508], ["C", "2i", 0.3739, 0.0156, 0.8484], ["C", "2i", 0.3815, 0.0072, 0.7298], ["H", "2i", 0.0442, 0.9992, 0.0737], ["H", "2i", 0.0508, 0.2053, 0.383], ["H", "2i", 0.1943, 0.7272, 0.1705], ["H", "2i", 0.2062, 0.9322, 0.4798], ["H", "2i", 0.2255, 0.4039, 0.6299], ["H", "2i", 0.3045, 0.1715, 0.9809], ["H", "2i", 0.3341, 0.1375, 0.5585], ["H", "2i", 0.4105, 0.9058, 0.9091], ["O", "2i", 0.1134, 0.5951, 0.7747], ["N", "2i", 0.1243, 0.6906, 0.9388], ["Br", "2i", 0.3148, 0.4209, 0.0872], ["Cl", "2i", 0.4583, 0.8195, 0.6793], ["F", "2i", 0.1332, 0.577, 0.4321], ["F", "2i", 0.3603, 0.6469, 0.4912], ["F", "2i", 0.4056, 0.5459, 0.3274]], "relaxed_in": "r²SCAN+rVV10", "starting_structure": "a measured one from the Crystallography Open Database"}, "values": {"refractive_index_at_long_wavelengths": 1.86, "electronic_permittivity": 3.53, "refractive_index_at_589_nm": 1.97, "refractive_index_at_589_nm_by_polarisation": {"at 19° from a": 1.54, "at 10° from c": 1.99, "nearly perpendicular to the ac plane": 2.38}, "birefringence_at_long_wavelengths": 0.62, "birefringence_at_589_nm": 0.836, "abbe_number": 8.2, "onset_of_direct_absorption_at_1_per_μm_eV": 3.15, "onset_above_band_gap_eV": 0.08, "onset_of_direct_absorption_at_10_per_μm_eV": 3.21, "direct_absorption_at_589_nm_per_μm": 0, "efficiency_of_an_ideal_solar_cell_0.5_μm_thick_by_direct_absorption_percent": 2.5}, "ground_state": {"method": "r²SCAN+rVV10", "program": "dft", "energy_above_hull_meV_per_atom": 292, "magnetic_order": "none"}, "notes_on_the_results": {"notes": ["Every transition is moved up by 0.65 eV, which makes the least direct gap 3.14 eV, as in HSE06. The band gap in HSE06 is 3.07 eV, and without phonons nothing is absorbed between the two.", "The transition across r²SCAN+rVV10's least direct gap, at the zone-boundary point k = (0.5, 0, 0.5), is forbidden or nearly so: its Kane energy 2|p|²/m is under 0.01 eV. The first transition at that point whose mean Kane energy is 1 eV or more lies 0.13 eV higher. But absorption is strong just above that gap, so the transition across the least direct gap doesn't describe the edge.", "Some polarisation reaches 1 per μm at 3.14 eV, but from 3.66 to 4.01 eV none does, and only at 4.36 eV do they all. The first polarisation lies at 23° from b and the last at 54° from a, 40° apart. In between, the strongest absorption falls back to 0.00 per μm, at 3.76 eV.", "Up to 10 eV, the mean ε₂, smoothed by 0.1 eV, has peaks of 5.9 at 3.4 eV, 2.6 at 4.7 eV, 3.7 at 5.9 eV and 1.5 at 8.0 eV.", "The mean indices, the absorption, its onsets and the efficiency are from n and k averaged over the three principal polarisations, whose permittivities are the eigenvalues of the complex tensor. The electronic permittivity is the mean of those eigenvalues in the static limit, and so needn't be the mean index squared.", "Sunlight (AM1.5G) offers 1.5 mA/cm² above the band gap of 3.07 eV, of which a film 500 nm thick on a mirror, with no reflection at its front, absorbs 1.0 by direct transitions. With only the radiative loss of a perfect absorber with that gap, a film's efficiency would be 2.5%.", "At photon energies where a polarisation has a negative ε₁ and an ε₂ under 0.05, it reflects light and hardly absorbs it, so its k counts as zero in the absorption, the onsets and the efficiency. That holds for a uniform film, and for these smeared lines, which have no far tails. Lines with tails could absorb much of that light, and so could a film of very fine grains, unless all three ε₁ are negative. Counting that k would raise the efficiency from 2.5 to 3.0%."]}, "run_times": {"this_property": ["HSE06 single point with band energies (62 atoms, 18 k-points, bands at 7 k-points): 49 s on 32 vCPUs (Intel Xeon).", "r²SCAN+rVV10 single point with independent-particle optics (62 atoms, 36 k-points, 279 bands, k·p interpolation between the k-points): 1.8 min on 16 vCPUs (Intel Xeon).", "r²SCAN+rVV10 single point with independent-particle optics (62 atoms, 36 k-points, 1 k-point for the optics, 83 empty bands): 50 s on 16 vCPUs (Intel Xeon).", "Together these used 69 vCPU-minutes."]}}